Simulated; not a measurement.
{"formula": "NiRhCm2O6", "space_group": "P2_1/c", "property": "orbital make-up of the electronic states", "method": {"name": "r²SCAN+U (U = 2.4 eV on Ni), with Löwdin's projections of the states", "program": "our DFT code", "known_error": "In our tests on eleven compounds of Cr to Ni, VASP's U, which acts on other orbitals than our DFT code's, gave the d states 1 to 9 points more of the valence edge, in one made the lowest empty state another band's, and moved the d states' centre up by up to 0.4 eV and the anion's p down by up to 0.6 in the five where those were compared, while another choice of orbitals often changes a share by 10 to 60% of itself."}, "notes": ["Our DFT code projects the states on free atoms' orbitals, made orthogonal by Löwdin's method, and our own script averages over energy, so counts and shares are approximate.", "A shell's centre is the mean energy of the middle 80% of its filled states, over all its element's atoms, and its marks are the means around their 10% and 90% points. Its count includes its share of the bonds, so a formally empty shell has one too.", "What a shell has below the lowest energy that is counted, as in the 2s bands of N, O and F, is left out, so its count can be short.", "Energies are from the Fermi level, and states are counted down to −12 eV. A shell may have gaps between its marks, so its centre is a mean and needn't be a level. Weight in a distant band can pull a mark far out, and the centre too.", "The U lowers the filled states of the shell that it acts on and raises the empty ones, so these figures depend on its size.", "In reality the 5f states of Cm are much changed by spin–orbit coupling and by correlation, which are left out, so their figures are only a rough guide.", "Densities of states are of both spins, and are converged to about 5%, except beside narrow peaks and in dips. Those at the Fermi level are averaged over about 0.1 eV, so beside a steep edge they take in its tail.", "The rest of the states lies in shells that aren't named, such as most elements' outer s, or in no orbital, as between the atoms. Most metals' empty p shells aren't projected on, so their neighbours' counts and shares take in part of that weight.", "The d shell of Cm is wide enough to take in part of the neighbours' states, so its weight in the filled states and at the Fermi level can be too high.", "The remaining notes are on the crystal's structure and ground state.", "Nearly all the compounds of Cm from which the hull is built are copies of like elements' compounds, so a missing competing phase is likelier than usual.", "The magnetic orders were compared without spin–orbit coupling, which is strong on Rh, and can change which is lowest.", "r²SCAN+U can choose the wrong magnetic order, or give one to a crystal that really has none."], "caution": "The crystal's structure or ground state is in some doubt; see the notes after the results.", "values": {"filled_shells": {"Ni 3d": {"electrons_per_atom": 8.2, "centre_eV": -3.55, "lower_mark_eV": -6.0, "upper_mark_eV": -1.6}, "Rh 4d": {"electrons_per_atom": 7.1, "centre_eV": -3.17, "lower_mark_eV": -6.1, "upper_mark_eV": -0.3}, "Cm 6d": {"electrons_per_atom": 1.2, "centre_eV": -4.05, "lower_mark_eV": -6.0, "upper_mark_eV": -1.3}, "Cm 5f": {"electrons_per_atom": 7.1, "centre_eV": -1.49, "lower_mark_eV": -2.9, "upper_mark_eV": -0.8}, "O 2p": {"electrons_per_atom": 4.9, "centre_eV": -3.52, "lower_mark_eV": -5.9, "upper_mark_eV": -1.0}}, "states_at_the_fermi_level_per_eV_per_atom": 0.46, "mean_states_per_eV_per_atom_in_ranges_from_the_fermi_level": {"−1.5 to 0 eV": 1.05, "−0.3 to 0 eV": 0.6, "0 to 0.3 eV": 0.3, "0 to 1.5 eV": 0.067}, "shares_at_the_fermi_level_percent": {"Rh 4d": 42, "O 2p": 39, "Cm 5f": 12, "Cm 6d": 2, "Ni 3d": 2, "the rest": 2}, "states_at_the_fermi_level_per_eV_per_atom_of_its_element": {"Ni 3d": 0.075, "Rh 4d": 1.95, "Cm 6d": 0.056, "Cm 5f": 0.28, "O 2p": 0.3}}, "structure": {"cell": {"a": 5.383, "b": 5.718, "c": 9.372, "beta": 124.95}, "sites": [["Ni", "2a", 0, 0, 0], ["Rh", "2d", 0.5, 0, 0.5], ["Cm", "4e", 0.2294, 0.0709, 0.7492], ["O", "4e", 0.1407, 0.1947, 0.4478], ["O", "4e", 0.2599, 0.7016, 0.4463], ["O", "4e", 0.3585, 0.0318, 0.252]], "relaxed_in": "r²SCAN+U (U = 2.4 eV on Ni)", "starting_structure": "a guess, made by putting other elements into another crystal's structure, with its cell estimated from like compounds, by learned potentials and a fit to DFT's volumes"}, "ground_state": {"method": "r²SCAN+U", "program": "our DFT code", "energy_above_hull_meV_per_atom": 0, "magnetic_order": "ferrimagnetic", "kind_of_order_is_decided_in_this_method": false}, "notes_on_the_results": {"notes": ["Within 1.5 eV of the Fermi level the density of states, per eV and atom and averaged over about 0.1 eV, is highest (2.23) at the lower end of that range. Within 1.5 eV of the Fermi level it is lowest (0.000) at +1.20 eV.", "The remaining notes are on the crystal's structure and ground state.", "The magnetic order is undecided, since the lowest states are too close to rank with confidence.", "The electrons with a U may settle in several states, and this is the lowest that a search found in this cell.", "The crystal comes out as a metal with its U, which suits insulators: a U favours moments, and an order of charges or orbitals that would open a gap can be missed."]}, "run_times": {"this_property": ["Our DFT code, r²SCAN+U single point with density of states (20 atoms, 210 k-points, 1,296-point k-mesh for the density of states, spin-polarised): 14 min on 16 vCPUs (Intel Xeon)."]}}